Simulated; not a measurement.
{"formula": "VCoPt6", "space_group": "P4/mmm", "property": "orbital make-up of the electronic states", "method": {"name": "r²SCAN, with Löwdin's projections of the states", "program": "our DFT code", "known_error": "In our tests on 61 crystals, our DFT code and VASP agreed within 0.05 eV on a centre and 1 point on a share nine times in ten, but another choice of orbitals often changes a share by 10 to 60% of itself, and typically moves a centre by 0.1 eV, or by 0.3 for an early metal's d and 0.7 for a metal's p."}, "notes": ["Our DFT code projects the states on free atoms' orbitals, made orthogonal by Löwdin's method, and our own script averages over energy, so counts and shares are approximate.", "A shell's centre is the mean energy of the middle 80% of its filled states, over all its element's atoms, and its marks are the means around their 10% and 90% points. Its count includes its share of the bonds, so a formally empty shell has one too.", "Energies are from the Fermi level, and states are counted down to −12 eV, or −17 for V 3d. A shell may have gaps between its marks, so its centre is a mean and needn't be a level. Weight in a distant band can pull a mark far out, and the centre too.", "Densities of states are of both spins, and are converged to about 5%, except beside narrow peaks and in dips. Those at the Fermi level are averaged over about 0.1 eV, so beside a steep edge they take in its tail.", "The rest of the states lies in shells that aren't named, such as most elements' outer s, or in no orbital, as between the atoms. Most metals' empty p shells aren't projected on, so their neighbours' counts and shares take in part of that weight.", "These states are calculated without spin–orbit coupling, which would split Pt 5d.", "The remaining notes are on the crystal's structure and ground state.", "r²SCAN can give a metal moments that are too large, or that the real one lacks, and can choose the wrong order."], "structure": {"cell": {"a": 5.495, "c": 3.866}, "sites": [["V", "1a", 0, 0, 0], ["Co", "1c", 0.5, 0.5, 0], ["Pt", "2f", 0, 0.5, 0], ["Pt", "4k", 0.2477, 0.2477, 0.5]], "relaxed_in": "r²SCAN", "starting_structure": "a calculated one from the Alexandria database"}, "values": {"filled_shells": {"V 3d": {"electrons_per_atom": 3.7, "centre_eV": -2.49, "lower_mark_eV": -5.9, "upper_mark_eV": -0.4}, "Co 3d": {"electrons_per_atom": 7.6, "centre_eV": -2.69, "lower_mark_eV": -5.1, "upper_mark_eV": -0.6}, "Pt 5d": {"electrons_per_atom": 8.9, "centre_eV": -3.8, "lower_mark_eV": -6.3, "upper_mark_eV": -1.2}}, "states_at_the_fermi_level_per_eV_per_atom": 0.84, "mean_states_per_eV_per_atom_in_ranges_from_the_fermi_level": {"−1.5 to 0 eV": 0.96, "−0.3 to 0 eV": 0.94, "0 to 0.3 eV": 0.69, "0 to 1.5 eV": 0.85}, "shares_at_the_fermi_level_percent": {"Pt 5d": 73, "V 3d": 11, "Co 3d": 10, "the rest": 6}, "states_at_the_fermi_level_per_eV_per_atom_of_its_element": {"V 3d": 0.75, "Co 3d": 0.7, "Pt 5d": 0.81}}, "ground_state": {"method": "r²SCAN", "program": "our DFT code", "energy_above_hull_meV_per_atom": 0, "magnetic_order": "antiferromagnetic"}, "notes_on_the_results": {"notes": ["Within 1.5 eV of the Fermi level the density of states, per eV and atom and averaged over about 0.1 eV, is highest (1.15) at the lower end of that range. Within 1.5 eV of the Fermi level it is lowest (0.66) at +0.20 eV."]}, "run_times": {"this_property": ["Our DFT code, r²SCAN single point with density of states (32 atoms, 5×5×5 k-mesh, 9×9×9 k-mesh for the density of states, spin-polarised): 2.9 min on 16 vCPUs (AMD EPYC)."]}}